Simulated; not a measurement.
{"formula": "Y2PtAl8", "space_group": "P4/mmm", "property": "Bader charges", "method": {"name": "r²SCAN, with Bader's analysis of the density", "program": "our DFT code", "known_error": "In our tests on over 100 crystals, our DFT code's and VASP's mean charges of an element differed by 0.01 e in the median, and by about 0.3 e at most, in perchlorates, where our DFT code's match a calculation with all the electrons."}, "notes": ["Sites are numbered by element in the order of the structure's list, and are given only where an element's atoms differ by 0.05 e or more.", "A Bader charge is not an oxidation state: in a salt it's usually smaller, and in an alloy it also counts how the atoms share the space.", "Our own script averages the atoms' charges, and gives any maximum of the density on a bond between two like atoms of a non-metal or metalloid to those atoms.", "Electrons between the atoms, as in an electride, count as an atom's unless the density has a maximum there.", "The values leave out spin–orbit coupling."], "values": {"mean_charges_e": {"Y": 1.29, "Pt": -4.62, "Al": 0.26}, "charges_of_unlike_sites_e": {"Al1": -0.45, "Al2": -0.44, "Al3": 0.96}, "mean_basin_volumes_Å3": {"Y": 15.6, "Pt": 39.6, "Al": 16.7}}, "structure": {"cell": {"a": 4.284, "c": 11.135}, "sites": [["Y", "2g", 0, 0, 0.3113], ["Pt", "1a", 0, 0, 0], ["Al", "2e", 0, 0.5, 0.5], ["Al", "2h", 0.5, 0.5, 0.3033], ["Al", "4i", 0, 0.5, 0.1243]], "relaxed_in": "r²SCAN", "starting_structure": "a calculated one from the Alexandria database"}, "ground_state": {"method": "r²SCAN", "program": "our DFT code", "energy_above_hull_meV_per_atom": 42, "magnetic_order": "none"}, "run_times": {"this_property": ["Our DFT code, r²SCAN single point with Bader charges (11 atoms, 432 k-points): 21 s on 4 vCPUs (AMD EPYC)."]}}